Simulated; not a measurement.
{"series": "CH3C(CH3)NCHC*, on the clean faces of conductors", "what_changes": "the face", "about": "These values are gathered from the members' own records, and the series may have further members that aren't given here. A pair of members is compared in the methods that have both. The methods disagree on it if two put it in opposite orders, each by more than any stated margin, and it's otherwise too close to tell if one is within that margin. Signs are counted likewise. A percentage is null where the mean size is within the margin. Agreement between methods doesn't show that they're right.", "quantities": [{"quantity": "the energy of 5 CH4(g) + NH3(g) → CH3C(CH3)NCHC* + 8 H2(g), in eV", "methods_and_checks": ["Plane-wave PAW DFT. rev-vdW-DF2 made the structures and vibrations, from starts that learned potentials proposed, and r²SCAN+rVV10, optB88-vdW and RPBE are single points on those structures. optB88-vdW is close kin to rev-vdW-DF2, so their agreement shows little, and RPBE has no dispersion, so it binds large fragments too weakly. A star marks what is adsorbed. Each fragment is alone in its cell on a clean face, where a film that grows is crowded and rough. Energies are electronic, with no zero-point energy unless they say so. Against 9 binding energies of H, O and small molecules on Ru, Rh and Ir, derived from measurements, the mean absolute error was 0.33 eV (29% of the mean size) in rev-vdW-DF2, 0.49 (43%) in r²SCAN+rVV10, 0.33 (29%) in optB88-vdW and 0.29 (25%) in RPBE. In rev-vdW-DF2, all of them were too strong. RPBE's error is mostly that of NH₃ and two alkanes, which it binds too weakly or not at all. In rev-vdW-DF2, 7 differences between them of over 0.2 eV (0.61 on average) were 25% off, and 100% had the right sign. So rev-vdW-DF2 missed our pass mark (0.2 eV and 25%, with differences under 50% off and 85% right in sign). Trends between faces are barely tested. No measured case had a halogen, a precursor or a large ligand, or was on Mo or a compound."], "members": [{"member": "CoSi₂(111)", "rev-vdW-DF2": 5.24, "r²SCAN+rVV10": 5.84, "optB88-vdW": 5.17, "RPBE": 6.92}, {"member": "NiSi₂(111)", "rev-vdW-DF2": 5.76, "r²SCAN+rVV10": 6.46, "optB88-vdW": 5.65, "RPBE": 7.46}], "agreement": {"margin": 0.05, "all methods but RPBE": {"on_each_member's_sign": {"agree": 2, "disagree": 0}, "on_each_pair's_order": {"agree": 1, "disagree": 0}}, "all methods": {"on_each_member's_sign": {"agree": 2, "disagree": 0}, "on_each_pair's_order": {"agree": 1, "disagree": 0}}, "r²SCAN+rVV10 against rev-vdW-DF2": {"on_each_member's_sign": {"agree": 2, "disagree": 0}, "on_each_pair's_order": {"agree": 1, "disagree": 0}, "mean_difference": 0.65, "mean_absolute_difference_as_percent_of_the_mean_size": 11.8, "mean_absolute_difference_in_changes_between_members_as_percent_of_their_mean_size": 19.2}, "optB88-vdW against rev-vdW-DF2": {"on_each_member's_sign": {"agree": 2, "disagree": 0}, "on_each_pair's_order": {"agree": 1, "disagree": 0}, "mean_difference": -0.09, "mean_absolute_difference_as_percent_of_the_mean_size": 1.6, "mean_absolute_difference_in_changes_between_members_as_percent_of_their_mean_size": 7.7}, "RPBE against rev-vdW-DF2": {"on_each_member's_sign": {"agree": 2, "disagree": 0}, "on_each_pair's_order": {"agree": 1, "disagree": 0}, "mean_difference": 1.69, "mean_absolute_difference_as_percent_of_the_mean_size": 30.7, "mean_absolute_difference_in_changes_between_members_as_percent_of_their_mean_size": 3.8}}}]}